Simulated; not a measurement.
{"formula": "Sr2Ni15Cu2", "space_group": "R-3m", "property": "Bader charges", "method": {"name": "r²SCAN, with Bader's analysis of the density", "program": "our DFT code", "known_error": "In our tests on over 100 crystals, our DFT code's and VASP's mean charges of an element differed by 0.01 e in the median, and by about 0.3 e at most, in perchlorates, where our DFT code's match a calculation with all the electrons."}, "notes": ["Sites are numbered by element in the order of the structure's list, and are given only where an element's atoms differ by 0.05 e or more.", "A Bader charge is not an oxidation state: in a salt it's usually smaller, and in an alloy it also counts how the atoms share the space.", "Our own script averages the atoms' charges, and gives any maximum of the density on a bond between two like atoms of a non-metal or metalloid to those atoms.", "Electrons between the atoms, as in an electride, count as an atom's unless the density has a maximum there.", "The remaining notes are on the crystal's structure and ground state.", "r²SCAN can give a metal moments that are too large, or that the real one lacks, and can choose the wrong order."], "values": {"mean_charges_e": {"Sr": 1.31, "Ni": -0.18, "Cu": 0.06}, "charges_of_unlike_sites_e": {"Ni1": -0.19, "Ni2": -0.15, "Ni3": -0.22}, "mean_basin_volumes_Å3": {"Sr": 15.8, "Ni": 12.7, "Cu": 11.6}}, "structure": {"cell": {"a": 8.41, "c": 12.016}, "sites": [["Sr", "6c", 0, 0, 0.3455], ["Ni", "9d", 0.5, 0, 0.5], ["Ni", "18f", 0.2857, 0, 0], ["Ni", "18h", 0.1629, 0.8371, 0.1783], ["Cu", "6c", 0, 0, 0.0981]], "relaxed_in": "r²SCAN", "starting_structure": "a calculated one from the Alexandria database"}, "ground_state": {"method": "r²SCAN", "program": "our DFT code", "energy_above_hull_meV_per_atom": 44, "magnetic_order": "ferromagnetic"}, "run_times": {"this_property": ["Our DFT code, r²SCAN single point with Bader charges (19 atoms, 400 k-points, spin-polarised): 98 s on 16 vCPUs (Intel Xeon)."]}}